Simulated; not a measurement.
{"title": "an adsorbed Re atom taking Br from the terrace, and leaving as ReBr, on Re(0001) with 1 Br on the cell's terrace", "sort": "a metal adatom's uptake of a ligand, and its desorption", "process": "chemical etching, by neutral molecules or atoms in a vacuum, with no ions, light or solvent", "equation": "*Re + *Br → ReBr(g)", "notation": "A star marks an atom or group that is bound to the metal, and (g) one molecule in the gas. The adatom is written with every ligand that touches it, whether or not that also touches the terrace.", "surface": "Re(0001), with one Re adatom as *Re, and 1 further Br on the terrace in each cell (1.0 per nm²). A learned potential relaxed 240 arrangements, and DFT 3 of the lowest that have just those ligands on the adatom, a further Br near it and a whole terrace. The lowest that kept those ligands and the terrace in DFT is used, and another form may be lower.", "series": [{"series": "A metal's adatom takes a ligand from the terrace and desorbs (the element that it takes: Br; the atoms of that element that it already has: 0; its other ligands, which are O atoms: 0; the atoms of that element on the cell's terrace: 1)", "what_changes": "the metal and its face", "here": "Re on Re(0001)"}, {"series": "A metal's adatom takes a ligand from the terrace and desorbs (the metal and its face: Re on Re(0001); the atoms of that element that it already has: 0; its other ligands, which are O atoms: 0; the atoms of that element on the cell's terrace: 1)", "what_changes": "the element that it takes", "here": "Br"}, {"series": "A metal's adatom takes a ligand from the terrace and desorbs (the metal and its face: Re on Re(0001); the element that it takes: Br; its other ligands, which are O atoms: 0; the atoms of that element on the cell's terrace: 1)", "what_changes": "the atoms of that element that it already has", "here": 0}], "method": {"slab": "The slab was cut from the bulk crystal, with 4 atomic layers. The lowest 2 are held at the bulk's places. For this record DFT relaxed all but the 32 held atoms of the slab's 66 (Re₆₅Br), in a periodic cell of 11.01 by 11.01 Å at 120° (1.05 nm²) that is 22.5 Å high.", "dft": "Plane-wave PAW DFT, with a cutoff of 510 eV (around which the plane waves fade out), a 3×3 mesh of k-points centred on Γ, Gaussian smearing of 0.2 eV and a dipole correction. Each gas is one molecule in a box, at the same cutoff. Structures were converged on r²SCAN+rVV10's own forces, to 0.03 eV/Å unless a doubt says otherwise, by our optimiser, in which a learned potential only chooses the next point. Each energy is then a single point with a search for lower electronic states, magnetic ones included. The values in rev-vdW-DF2 and RPBE are such single points on r²SCAN+rVV10's structures, and not those methods' own minima or saddles. RPBE has no dispersion term, so can put a state that dispersion binds, as it does a large adsorbed molecule, far too high.", "search": "Paths were searched with the potential PET-MAD (PET-MAD-S 1.6, learned from r²SCAN without spin), with D3(BJ) added. From 2 choices of reacting atoms it relaxed 109 poses with the bonds half made, tried to climb from 3 of them to saddles, and drove the bonds from 10 other starts, and found 12 paths, repeats included. The choices were of these sorts: with Br pulled along the terrace; with Br pulled off the terrace. 5 of the lowest paths were then tried in DFT. The record gives the lowest, preferring those without side reactions. Each saddle has a negative curvature in DFT, and was followed down on both sides. A lower path, or another reaction altogether, may exist. Beside those counts, a second search from 21 new starts, with another learned potential, offered DFT two further paths. The path that is given came from it. The path leaves out a move of over 1 Å on the terrace. So a learned potential tried 208 hops, turns and uptakes, in search of a whole route, with any minima that the terrace's symmetry or an exchange of like atoms relates taken as one. DFT sized 1 route, by a few steps of relaxation at new minima, and across the proposed modes of new saddles.", "zero_point_terms": "They are harmonic, from the vibrations of 8 atoms at and around the reacting bonds, with all the others held.", "warnings": "The optimiser's points go through the program's interface for dynamics, which can warn of a trajectory's energy whenever the search jumps to an unrelated structure. A real change of electronic state at a given structure shows against its single point, and is then listed as a doubt."}, "known_errors": ["This sort of step hasn't been checked against measurements. In a related check of 14 measured bonds of H, O, Cl and I atoms to metals, r²SCAN+rVV10 overbound by a mean 12% (28% in the four with a halogen), where RPBE erred by 5%.", "In 25 such steps whose site and path were searched again, from other seeds and harder, the barrier moved by a mean 0.09 eV (16%). It fell by 0.1 to 0.2 eV in four, and rose by 0.1 to 0.5 eV in six. ", "Energies are electronic ones, extrapolated to no smearing, with no zero-point, thermal or entropy terms and no spin–orbit coupling. They hold for this slab and coverage, and the slab's size wasn't varied for this case.", "The adatom stands for one that a step edge, an ion or earlier etching has supplied, and the cost of making it isn't included. Real metals often etch through a thicker reacted layer, or as dimers and trimers, which weren't calculated."], "doubts": ["The leaving molecule has an open shell, for which semilocal DFT without spin–orbit coupling is less sure. That bears only on the energies to the gas."], "reacting_bonds": {"mechanism_searched": "The adatom binds one more Br, which may also stay bound to the terrace. The path ends at the adsorbed ReBr, if that has a minimum, and the desorption is then given only as an energy.", "bonds_to_form": ["Re65–Br66"], "bonds_free_to_break_or_stay": ["Re54–Br66", "Re49–Br66", "Re53–Br66"]}, "outcome": "Two saddles were found on the path. The step's largest rise is from the surface before the step to the products apart. At the path's end the new ligand is on 1 terrace atom.", "values": [{"quantity": "barrier", "definition": "The energy of saddle 2 less that of the surface before the step. It's the path's largest rise from a minimum to a later saddle.", "eV": {"r²SCAN+rVV10": 0.52, "rev-vdW-DF2": 0.49, "RPBE": 0.44}, "agreement": "The slab's 2 methods with dispersion span 0.03 eV, or 6% of r²SCAN+rVV10's value.", "zero_point_term_to_add_eV": {"r²SCAN+rVV10": -0.01}}, {"quantity": "reverse barrier", "definition": "The energy of saddle 2 less that of the path's end. It's the largest such rise on the way back from the path's end, from a minimum that has the new bond, and before any clearly lower one that lacks it.", "eV": {"r²SCAN+rVV10": 0.14, "rev-vdW-DF2": 0.14, "RPBE": 0.25}, "agreement": "The slab's 2 methods with dispersion span 0.00 eV, or 0% of r²SCAN+rVV10's value.", "zero_point_term_to_add_eV": {"r²SCAN+rVV10": 0.0}}, {"quantity": "largest rise", "definition": "Each method's own largest rise from one state to a later one, between the reactants and the products, among the states that it calculated. In r²SCAN+rVV10 it's from the surface before the step to the products apart.", "eV": {"r²SCAN+rVV10": 6.73, "rev-vdW-DF2": 7.18, "RPBE": 5.59}, "agreement": "The slab's 2 methods with dispersion span 0.45 eV, or 7% of r²SCAN+rVV10's value.", "zero_point_term_to_add_eV": {"r²SCAN+rVV10": -0.03}}, {"quantity": "reaction energy", "definition": "The energy of the products apart less that of the surface before the step. It's negative where the step releases energy. The surface after was relaxed from this path's end, and may not be in its lowest form.", "eV": {"r²SCAN+rVV10": 6.73, "rev-vdW-DF2": 7.18, "RPBE": 5.59}, "agreement": "The slab's 2 methods with dispersion agree on the sign, and span 0.45 eV, or 7% of r²SCAN+rVV10's value. RPBE, without dispersion, has the same sign as r²SCAN+rVV10.", "zero_point_term_to_add_eV": {"r²SCAN+rVV10": -0.03}}, {"quantity": "reaction energy before anything leaves", "definition": "The energy of the path's end less that of the surface before the step. The path's end may not be the adsorbed product's lowest form.", "eV": {"r²SCAN+rVV10": 0.38, "rev-vdW-DF2": 0.35, "RPBE": 0.19}, "agreement": "The slab's 2 methods with dispersion agree on the sign, and span 0.03 eV, or 8% of r²SCAN+rVV10's value. RPBE, without dispersion, has the same sign as r²SCAN+rVV10.", "zero_point_term_to_add_eV": {"r²SCAN+rVV10": -0.01}}, {"quantity": "desorption energy of what leaves", "definition": "The energy of the products apart less that of the path's end. It includes the surface's relaxation afterwards, and no barrier to it was searched for. The path's end may not be the adsorbed product's lowest form.", "eV": {"r²SCAN+rVV10": 6.35, "rev-vdW-DF2": 6.83, "RPBE": 5.4}, "agreement": "The slab's 2 methods with dispersion agree on the sign, and span 0.48 eV, or 8% of r²SCAN+rVV10's value. RPBE, without dispersion, has the same sign as r²SCAN+rVV10.", "zero_point_term_to_add_eV": {"r²SCAN+rVV10": -0.02}}, {"quantity": "reaction energy to the lowest adsorbed product found", "definition": "The energy of the lowest adsorbed product of a separate search, to which no path was calculated, less that of the surface before the step. In it the adatom is on 3 terrace atoms, and has Br at 2.40 Å (clear of the terrace).", "eV": {"r²SCAN+rVV10": -0.05, "rev-vdW-DF2": -0.07, "RPBE": -0.45}, "agreement": "The slab's 2 methods with dispersion agree on the sign, and span 0.02 eV. RPBE, without dispersion, has the same sign as r²SCAN+rVV10."}, {"quantity": "desorption energy from the lowest adsorbed product found", "definition": "The energy of the products apart less that of this adsorbed product. No barrier to it was searched for.", "eV": {"r²SCAN+rVV10": 6.78, "rev-vdW-DF2": 7.26, "RPBE": 6.04}, "agreement": "The slab's 2 methods with dispersion agree on the sign, and span 0.48 eV, or 7% of r²SCAN+rVV10's value. RPBE, without dispersion, has the same sign as r²SCAN+rVV10."}], "rate_constants": {"about": "log₁₀ of rates in s⁻¹ over one saddle at one site, by harmonic transition-state theory. Each takes its method's energies, and r²SCAN+rVV10's quantum vibrations of the atoms that the zero-point terms cover, with those under 50 cm⁻¹ raised to that. The spread is that of the methods with dispersion. It isn't the whole error, since tunnelling, other paths, anharmonic motion and the other atoms' entropy are left out. None is given where a barrier is too low for the theory, or from a molecule that the method binds by under 3kT. They haven't been checked against measurements, and aren't rates of growth or etching.", "tables": [{"of": "From the surface before the step over saddle 2. The products lie above this saddle, so the whole step can be far slower.", "rates": [{"celsius": 25, "log10_per_second": {"r²SCAN+rVV10": 4.0, "rev-vdW-DF2": 4.4, "RPBE": 5.3}, "spread_in_decades": 0.4}, {"celsius": 250, "log10_per_second": {"r²SCAN+rVV10": 7.7, "rev-vdW-DF2": 8.0, "RPBE": 8.5}, "spread_in_decades": 0.3}, {"celsius": 600, "log10_per_second": {"r²SCAN+rVV10": 9.7, "rev-vdW-DF2": 9.9, "RPBE": 10.2}, "spread_in_decades": 0.2}]}, {"of": "Backwards from the path's end over saddle 2.", "rates": [{"celsius": 25, "log10_per_second": {"r²SCAN+rVV10": 9.9, "rev-vdW-DF2": 9.8, "RPBE": 7.9}, "spread_in_decades": 0.1}, {"celsius": 250, "log10_per_second": {"r²SCAN+rVV10": 10.9, "rev-vdW-DF2": 10.8, "RPBE": 9.8}, "spread_in_decades": 0.1}, {"celsius": 600, "log10_per_second": {"r²SCAN+rVV10": 11.4, "rev-vdW-DF2": 11.4, "RPBE": 10.7}, "spread_in_decades": 0.0}]}]}, "notes": ["Where two minima follow each other on the path, the saddle between them wasn't located. They can differ in conformation or in bonding."], "states": {"about": "All of these are r²SCAN+rVV10's, unless a key names another method. An atom's number is its place in the cell, and a bonded neighbour is any atom within about 1.3 times the sum of the covalent radii, which at a saddle can be a mere contact. Energies count from the surface before the step, with any arriving gas far away. An imaginary wavenumber is from DFT's curvature along a direction that the optimiser's model gave, so its size is a lower limit. Atoms' moments are Hirshfeld's. Where a molecule has no bound empty level, its LUMO is a state of its box. A d band's centre is taken from 10 eV below the Fermi level to 5 eV above. The dipole is the whole cell's, and is positive where its positive end is on top.", "in_order": [{"state": "the surface before the step", "is": "a minimum", "energy_eV": 0.0, "lengths_Å": {"Re65–Br66": 4.81, "Re54–Br66": 2.67, "Re49–Br66": 2.63, "Re53–Br66": 2.63}, "bonded_neighbours_Å": {"Re49": "Br66 2.63, 9 Re at 2.64 to 2.86", "Re53": "Br66 2.63, 9 Re at 2.65 to 2.86", "Re54": "9 Re at 2.63 to 2.85, Br66 2.67", "Re65": "Re60 2.39, Re55 2.40, Re59 2.40", "Br66": "Re53 2.63, Re49 2.63, Re54 2.67"}, "bader_charges_e": {"Re49": 0.03, "Re53": 0.03, "Re54": 0.09, "Re65": -0.19, "Br66": -0.45}, "work_function_eV": 4.41, "d_band_centres_from_the_fermi_level_eV": {"Re49": -0.78, "Re53": -0.78, "Re54": -0.89, "Re65": -0.84}, "dipole_e_Å": 0.52}, {"state": "the path's start", "is": "a minimum", "energy_eV": 0.0, "lengths_Å": {"Re65–Br66": 4.81, "Re54–Br66": 2.67, "Re49–Br66": 2.63, "Re53–Br66": 2.63}}, {"state": "saddle 1", "is": "a saddle", "energy_eV": 0.29, "lengths_Å": {"Re65–Br66": 4.44, "Re54–Br66": 2.66, "Re49–Br66": 3.39, "Re53–Br66": 2.6}, "angles_deg": {"Re54–Br66–Re65": 55, "Re49–Br66–Re65": 100, "Re53–Br66–Re65": 115}, "imaginary_wavenumber_per_cm": 61, "bonded_neighbours_Å": {"Re49": "9 Re at 2.61 to 2.80", "Re53": "Br66 2.60, 9 Re at 2.66 to 2.80", "Re54": "9 Re at 2.63 to 2.79, Br66 2.66", "Re65": "Re60 2.39, Re59 2.40, Re55 2.40", "Br66": "Re53 2.60, Re54 2.66"}, "bader_charges_e": {"Re49": -0.03, "Re53": 0.05, "Re54": 0.1, "Re65": -0.18, "Br66": -0.46}, "work_function_eV": 4.53, "dipole_e_Å": 0.44}, {"state": "intermediate 1", "is": "a minimum", "energy_eV": 0.14, "lengths_Å": {"Re65–Br66": 4.28, "Re54–Br66": 2.72, "Re49–Br66": 3.89, "Re53–Br66": 2.64}, "bonded_neighbours_Å": {"Re49": "9 Re at 2.61 to 2.78", "Re53": "Br66 2.64, 9 Re at 2.64 to 2.78", "Re54": "9 Re at 2.63 to 2.79, Br66 2.72", "Re65": "Re60 2.39, Re59 2.39, Re55 2.40", "Br66": "Re53 2.64, Re58 2.67, Re54 2.72"}, "bader_charges_e": {"Re49": -0.05, "Re53": 0.04, "Re54": 0.07, "Re65": -0.19, "Br66": -0.46}, "work_function_eV": 4.46, "dipole_e_Å": 0.48, "other_bonds_since_the_reactants": "Re58–Br66 formed"}, {"state": "intermediate 2", "is": "a minimum", "energy_eV": 0.47, "lengths_Å": {"Re65–Br66": 3.09, "Re54–Br66": 2.74, "Re49–Br66": 4.65, "Re53–Br66": 3.75}, "other_bonds_since_the_reactants": "Re58–Br66 and Re59–Br66 formed"}, {"state": "saddle 2", "is": "a saddle", "energy_eV": 0.52, "lengths_Å": {"Re65–Br66": 2.71, "Re54–Br66": 3.11, "Re49–Br66": 5.12, "Re53–Br66": 4.3}, "angles_deg": {"Re54–Br66–Re65": 79, "Re49–Br66–Re65": 95, "Re53–Br66–Re65": 119}, "imaginary_wavenumber_per_cm": 44, "bonded_neighbours_Å": {"Re49": "9 Re at 2.62 to 2.75", "Re53": "9 Re at 2.61 to 2.78", "Re54": "9 Re at 2.61 to 2.81", "Re65": "Re55 2.36, Re60 2.38, Re59 2.50, Br66 2.71", "Br66": "Re65 2.71, Re59 2.74, Re58 3.04"}, "bader_charges_e": {"Re49": -0.07, "Re53": -0.06, "Re54": 0.0, "Re65": -0.02, "Br66": -0.46}, "work_function_eV": 4.58, "dipole_e_Å": 0.42, "other_bonds_since_the_reactants": "Re58–Br66 and Re59–Br66 formed"}, {"state": "the path's end", "is": "a minimum", "energy_eV": 0.38, "lengths_Å": {"Re65–Br66": 2.5, "Re54–Br66": 4.09, "Re49–Br66": 6.25, "Re53–Br66": 5.45}, "bonded_neighbours_Å": {"Re49": "9 Re at 2.63 to 2.75", "Re53": "9 Re at 2.62 to 2.77", "Re54": "9 Re at 2.60 to 2.78", "Re65": "Re55 2.36, Re60 2.36, Re59 2.56, Br66 2.50", "Br66": "Re65 2.50, Re59 2.84"}, "bader_charges_e": {"Re49": -0.08, "Re53": -0.08, "Re54": -0.03, "Re65": 0.08, "Br66": -0.46}, "work_function_eV": 4.8, "dipole_e_Å": 0.29, "other_bonds_since_the_reactants": "Re59–Br66 formed"}, {"state": "the surface after the step", "is": "a minimum", "bonded_neighbours_Å": {"Re49": "9 Re at 2.63 to 2.75", "Re53": "9 Re at 2.63 to 2.75", "Re54": "9 Re at 2.63 to 2.75"}, "bader_charges_e": {"Re49": -0.08, "Re53": -0.08, "Re54": -0.08}, "work_function_eV": 5.12, "dipole_e_Å": 0.11}, {"state": "the leaving gas", "is": "a molecule of ReBr", "lengths_Å": {"Re65–Br66": 2.5}, "bonded_neighbours_Å": {"Re65": "Br66 2.50", "Br66": "Re65 2.50"}, "bader_charges_e": {"Re65": 0.55, "Br66": -0.55}, "moments_muB": {"molecule": 6.0, "Re65": 5.66, "Br66": 0.34}, "homo_lumo_gap_eV": {"r²SCAN+rVV10": 1.75}}]}, "structures": {"about": "Positions in Å of the reacting groups and the atoms that hold them, with the vacuum along +z. The minima and saddles are r²SCAN+rVV10's. The slab is periodic in its plane, so two bonded atoms may be printed a cell apart.", "the path's start": "Re49 1.32 0.77 12.66; Re53 4.18 0.77 12.66; Re54 2.75 3.23 12.62; Re55 1.32 5.52 12.71; Re58 5.53 3.18 12.59; Re59 4.18 5.52 12.71; Re60 2.75 8.03 12.71; Re65 2.75 6.38 14.44; Br66 2.75 1.58 14.72", "saddle 1": "Re49 1.36 0.78 12.61; Re53 4.16 0.79 12.68; Re54 2.75 3.19 12.64; Re55 1.32 5.51 12.71; Re58 5.52 3.17 12.59; Re59 4.20 5.54 12.70; Re60 2.75 8.02 12.71; Re65 2.75 6.36 14.43; Br66 3.53 2.01 14.89", "saddle 2": "Re49 1.38 0.79 12.61; Re53 4.13 0.77 12.61; Re54 2.73 3.17 12.60; Re55 1.29 5.52 12.70; Re58 5.50 3.17 12.62; Re59 4.20 5.57 12.70; Re60 2.77 8.02 12.73; Re65 2.61 6.37 14.45; Br66 4.18 4.27 15.12", "the path's end": "Re49 1.38 0.79 12.61; Re53 4.13 0.78 12.62; Re54 2.74 3.16 12.58; Re55 1.30 5.49 12.70; Re58 5.50 3.16 12.59; Re59 4.17 5.54 12.75; Re60 2.77 8.05 12.70; Re65 2.52 6.49 14.46; Br66 4.46 5.35 15.57"}, "run_times": ["search for an adatom's site with the learned potential PET-MAD and D3(BJ), 2 runs (66 atoms): 265 to 560 s each on 16 vCPUs (AMD EPYC).", "r²SCAN+rVV10 relaxation, with the learned potential PET-MAD choosing the steps, 8 runs (64 to 66 atoms): 77 to 417 s each on 16 vCPUs (AMD EPYC, Intel Xeon).", "r²SCAN+rVV10 single point, with a search for lower electronic states, 14 runs (64 to 66 atoms): 439 to 3,495 s each on 16 vCPUs (AMD EPYC, Intel Xeon).", "r²SCAN+rVV10 relaxations of a molecule in the DFT code, from several shapes and spins (2 atoms): 893 s on 8 vCPUs (Intel Xeon).", "search for the step's paths with the learned potential PET-MAD and D3(BJ) (66 atoms): 548 s on 16 vCPUs (Intel Xeon).", "starts for a second search with the learned potential PET-MAD and D3(BJ) (66 atoms): 250 s on 8 vCPUs (AMD EPYC).", "searches for saddles and their ends with a learned potential, and not DFT, 6 runs (66 atoms): 23 to 80 s each on one shared H100.", "single points on a second search's paths with the learned potential PET-MAD and D3(BJ) (66 atoms): 35 s on 4 vCPUs (AMD EPYC).", "r²SCAN+rVV10 search for saddles and their ends in the DFT code, with the learned potential PET-MAD choosing the steps (66 atoms): 18,746 s on 16 vCPUs (Intel Xeon).", "r²SCAN+rVV10 relaxation of a molecule in the DFT code, with the learned potential PET-MAD choosing the steps, 2 runs (2 atoms): 115 to 250 s each on 8 vCPUs (Intel Xeon).", "r²SCAN+rVV10 single point of a molecule in the DFT code, with a search for lower electronic states, 2 runs (2 atoms): 67 to 73 s each on 8 vCPUs (Intel Xeon).", "rev-vdW-DF2 single point of a molecule in the DFT code, with a search for lower electronic states (2 atoms): 98 s on 8 vCPUs (Intel Xeon).", "RPBE single point of a molecule in the DFT code, with a search for lower electronic states (2 atoms): 32 s on 8 vCPUs (Intel Xeon).", "rev-vdW-DF2 single point, with a search for lower electronic states, 3 runs (66 atoms): 311 to 405 s each on 16 vCPUs (Intel Xeon).", "RPBE single point, with a search for lower electronic states, 3 runs (66 atoms): 258 to 466 s each on 16 vCPUs (AMD EPYC, Intel Xeon 6975P-C).", "rev-vdW-DF2 single points on 4 structures in the DFT code, with a search for lower electronic states (66 atoms): 2,883 s on 16 vCPUs (Intel Xeon).", "RPBE single points on 4 structures in the DFT code, with a search for lower electronic states (66 atoms): 1,451 s on 16 vCPUs (Intel Xeon 6975P-C).", "r²SCAN+rVV10 force constants by finite differences in the DFT code, 6 runs (64 to 66 atoms): 925 to 2,250 s each on 16 vCPUs (AMD EPYC, Intel Xeon, Intel Xeon 6975P-C).", "r²SCAN+rVV10 force constants by finite differences in the DFT code (2 atoms): 175 s on 8 vCPUs (Intel Xeon).", "relaxations with a learned potential, and not DFT (66 atoms): 1 s on one shared H100.", "r²SCAN+rVV10 rough relaxation of a proposed saddle across its mode in the DFT code, with the learned potential PET-MAD choosing the steps, 2 runs (66 atoms): 98 to 110 s each on 16 vCPUs (AMD EPYC 9755, Intel Xeon 6975P-C).", "r²SCAN+rVV10 rough relaxation of a proposed minimum in the DFT code, with the learned potential PET-MAD choosing the steps (66 atoms): 133 s on 16 vCPUs (AMD EPYC 9755)."]}